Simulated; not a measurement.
{"formula": "In13Bi3", "space_group": "Amm2", "property": "orbital make-up of the electronic states", "method": {"name": "r²SCAN, with Löwdin's projections of the states", "program": "our DFT code", "known_error": "In our tests on 61 crystals, our DFT code and VASP agreed within 0.05 eV on a centre and 1 point on a share nine times in ten, but another choice of orbitals often changes a share by 10 to 60% of itself, and typically moves a centre by 0.1 eV, or by 0.3 for an early metal's d and 0.7 for a metal's p."}, "notes": ["Our DFT code projects the states on free atoms' orbitals, made orthogonal by Löwdin's method, and our own script averages over energy, so counts and shares are approximate.", "A shell's centre is the mean energy of the middle 80% of its filled states, over all its element's atoms, and its marks are the means around their 10% and 90% points. Its count includes its share of the bonds, so a formally empty shell has one too.", "Energies are from the Fermi level, and states are counted down to −17 eV. A shell may have gaps between its marks, so its centre is a mean and needn't be a level. Weight in a distant band can pull a mark far out, and the centre too.", "Densities of states are of both spins, and are converged to about 5%, except beside narrow peaks and in dips. Those at the Fermi level are averaged over about 0.1 eV, so beside a steep edge they take in its tail.", "The rest of the states lies in shells that aren't named, such as most elements' outer s, or in no orbital, as between the atoms.", "These states are calculated without spin–orbit coupling, which would split Bi 6p and In 5p."], "caution": "The crystal's structure or ground state is in some doubt; see the notes after the results.", "structure": {"cell": {"a": 9.307, "b": 10.437, "c": 9.181}, "sites": [["In", "2a", 0, 0, 0.0074], ["In", "2a", 0, 0, 0.4396], ["In", "2b", 0.5, 0, 0.5], ["In", "4c", 0.2802, 0, 0.2307], ["In", "4d", 0, 0.2397, 0.2262], ["In", "4e", 0.5, 0.2549, 0.2296], ["In", "8f", 0.2518, 0.2512, 0.4767], ["Bi", "2b", 0.5, 0, 0.9616], ["Bi", "4c", 0.2102, 0, 0.7139]], "relaxed_in": "r²SCAN", "starting_structure": "a calculated one from the Alexandria database"}, "values": {"filled_shells": {"In 5s": {"electrons_per_atom": 1.4, "centre_eV": -4.48, "lower_mark_eV": -7.8, "upper_mark_eV": -1.0}, "In 5p": {"electrons_per_atom": 1.6, "centre_eV": -3.56, "lower_mark_eV": null, "upper_mark_eV": -0.6}, "Bi 6s": {"electrons_per_atom": 1.8, "centre_eV": -10.65, "lower_mark_eV": -12.0, "upper_mark_eV": -4.5}, "Bi 6p": {"electrons_per_atom": 3.0, "centre_eV": -2.75, "lower_mark_eV": -6.4, "upper_mark_eV": -0.5}}, "states_at_the_fermi_level_per_eV_per_atom": 0.39, "mean_states_per_eV_per_atom_in_ranges_from_the_fermi_level": {"−1.5 to 0 eV": 0.47, "−0.3 to 0 eV": 0.42, "0 to 0.3 eV": 0.43, "0 to 1.5 eV": 0.48}, "shares_at_the_fermi_level_percent": {"In 5p": 50, "In 5s": 24, "Bi 6p": 22, "Bi 6s": 2, "the rest": 3}, "states_at_the_fermi_level_per_eV_per_atom_of_its_element": {"In 5s": 0.11, "In 5p": 0.24, "Bi 6s": 0.037, "Bi 6p": 0.46}}, "ground_state": {"method": "r²SCAN", "program": "our DFT code", "energy_above_hull_meV_per_atom": 78, "magnetic_order": "none"}, "notes_on_the_results": {"notes": ["Part of In 5p lies far down, among the s bands, which pull its lower mark down to −8.8 eV, so that isn't given as a value.", "Within 1.5 eV of the Fermi level the density of states, per eV and atom and averaged over about 0.1 eV, is highest (0.54) at the upper end of that range. Within 1.5 eV of the Fermi level it is lowest (0.39) at the Fermi level.", "The remaining notes are on the crystal's structure and ground state.", "Started from a learned potential's guess instead, DFT relaxes the crystal into another form, with space group Amm2 and 28.30 Å³ per atom, which is 7 meV per atom lower, and which the energy above the hull doesn't count."]}, "run_times": {"this_property": ["Our DFT code, r²SCAN single point with density of states (16 atoms, 100 k-points, 700-point k-mesh for the density of states): 92 s on 16 vCPUs (AMD EPYC)."]}}